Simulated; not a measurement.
{"formula": "CuTi2O5", "space_group": "C2/c", "property": "magnetic ground state among collinear orders", "method": {"name": "r²SCAN", "program": "dft", "known_error": "On insulators without a U in our tests, it told rightly whether a magnet has a net moment or is an antiferromagnet in 124 of 135, missed measured ordered moments by 0.4 μB on average, and gave an order to 9 of 22 that really have none. Its competing phases and elements may have used one too. Put on one zero, their energies agreed within 0.13 meV per atom in nine of ten, but about one magnetic run in fifty ended in another state."}, "notes": ["The moments are spins alone, and a site's is that within a sphere whose radius is about 0.4 of its atom's shortest bond.", "A label such as O2 counts that element's sites, in the structure's order."], "caution": "Some of these results are doubtful; see the notes after them.", "values": {"magnetic_order": "antiferromagnetic", "kind_of_order_is_decided_in_this_method": true, "net_moment_μB_per_formula_unit": 0.0, "site_moments_μB": {"Cu": [0.65, -0.65], "O2": [0.05, -0.05]}, "list_of_orders": [{"order": "the ground state's order (spins opposed in all of the Cu–Cu pairs at 3.45 Å, none at 5.00 Å, none at 5.75 Å and all at 5.77 Å)", "energy_meV_per_magnetic_atom": -21}, {"order": "spins opposed in all of the Cu–Cu pairs at 3.45 Å, none at 5.00 Å, all at 5.75 Å and none at 5.77 Å", "energy_meV_per_magnetic_atom": -20}, {"order": "spins opposed in all of the Cu–Cu pairs at 3.45 Å, all at 5.00 Å, half at 5.75 Å and half at 5.77 Å", "energy_meV_per_magnetic_atom": -19.9}, {"order": "spins opposed in half of the Cu–Cu pairs at 3.45 Å, none at 5.00 Å, none at 5.75 Å and half at 5.77 Å", "energy_meV_per_magnetic_atom": -10.8}, {"order": "parallel spins", "energy_meV_per_magnetic_atom": 0}]}, "structure": {"cell": {"a": 10.353, "b": 4.993, "c": 6.898, "beta": 108.91}, "sites": [["Cu", "4a", 0, 0, 0], ["Ti", "8f", 0.1349, 0.4805, 0.2239], ["O", "4e", 0, 0.1934, 0.25], ["O", "8f", 0.0813, 0.3493, 0.9429], ["O", "8f", 0.206, 0.1915, 0.6669]], "relaxed_in": "r²SCAN", "starting_structure": "a calculated one from the Open Quantum Materials Database"}, "ground_state": {"method": "r²SCAN", "program": "dft", "energy_above_hull_meV_per_atom": 62}, "notes_on_the_results": {"notes": ["By their coarse meshes of k-points, the list's energies can be several meV off.", "Spins are opposed in all of the Cu–Cu pairs at 3.45 Å and in none at 4.99 Å. The spins form alternating (001) layers, 3.3 Å apart.", "This is the lowest state found from ten collinear starts. The list's distances and energies, per Cu, are from rougher runs with fewer k-points, on the structure relaxed from parallel spins. With the two compared states relaxed and with the full k-points, this state lies 21 meV per Cu below parallel spins. The list leaves out further states, from −10.6 up.", "Without a U, the gap in r²SCAN of a compound with moments on an open d shell can be several times too narrow."]}}